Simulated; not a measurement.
{"formula": "Na2Ba4Mo2O11", "space_group": "Amm2", "property": "relaxed structure and formation energy", "method": {"name": "r²SCAN", "program": "dft", "known_error": "On oxides and halides in our tests, it missed measured formation enthalpies by 0.07 eV per atom and volumes by 1% on average. Its competing phases and elements may have used any of our builds. Put on one zero, their energies agreed within 0.13 meV per atom in nine of ten, but about one magnetic run in fifty ended in another state."}, "notes": ["A learned potential took the relaxation's first steps, and DFT finished it. No distortion of lower symmetry was looked for, except any that an order of spins or orbitals brings, so the crystal may be unstable against one.", "The hull is built from a list of measured and predicted phases of these elements, in the same method. Most of those were relaxed by a learned potential and then loosely by DFT, which in a few left the potential's cell as it was.", "In our tests the cohesive energies of 22 transition metals missed by 0.4 eV per atom on average, and a compound carries its elements' errors in proportion.", "A label such as Na1 counts that element's sites, in the structure's order.", "The formation energy is relative to bcc Na, bcc Ba, bcc Mo and O₂ molecules.", "Our list of phases has no other structure of this formula, so none was compared.", "In a wide-gap oxide of Ti, V, Nb, Ta, Mo or W, the gap in r²SCAN is typically 0 to 15% below the measured edge of absorption, by our tests."], "structure": {"cell": {"a": 8.526, "b": 8.273, "c": 8.37}, "sites": [["Na", "2a", 0, 0, 0], ["Na", "2b", 0.5, 0, 0.4697], ["Ba", "8f", 0.2226, 0.2462, 0.2555], ["Mo", "2a", 0, 0, 0.5063], ["Mo", "2b", 0.5, 0, 0.9904], ["O", "2a", 0, 0, 0.273], ["O", "2a", 0, 0, 0.7309], ["O", "2b", 0.5, 0, 0.2043], ["O", "4c", 0.2294, 0, 0.5075], ["O", "4c", 0.2777, 0, 0.9747], ["O", "4d", 0, 0.23, 0.498], ["O", "4e", 0.5, 0.2004, 0.8932]], "relaxed_in": "r²SCAN", "before_relaxation": {"source": "a guess, made by putting other elements into another crystal's structure, and relaxing or resizing it with learned potentials", "space_group": "Amm2", "cell": {"a": 8.526, "b": 8.266, "c": 8.36}, "sites": [["Na", "2a", 0, 0, 0], ["Na", "2b", 0.5, 0, 0.4723], ["Ba", "8f", 0.2229, 0.2469, 0.2564], ["Mo", "2a", 0, 0, 0.5067], ["Mo", "2b", 0.5, 0, 0.9948], ["O", "2a", 0, 0, 0.2735], ["O", "2a", 0, 0, 0.732], ["O", "2b", 0.5, 0, 0.2082], ["O", "4c", 0.2289, 0, 0.5089], ["O", "4c", 0.2784, 0, 0.9714], ["O", "4d", 0, 0.2304, 0.4995], ["O", "4e", 0.5, 0.2045, 0.9036]]}}, "values": {"formation_energy_eV_per_atom": -2.666, "energy_above_hull_meV_per_atom": 0, "cohesive_energy_eV_per_atom": 5.45, "band_gap_eV": 3.0, "gap_is_direct": false, "least_direct_gap_eV": 3.1, "density_g_per_cm3": 5.42, "volume_Å3_per_atom": 15.53, "magnetic_order": "none", "dimensions_of_bonding": 3, "is_polar": true, "nearest_neighbours_Å": {"Mo–O": 1.79, "Na–O": 2.22, "Ba–O": 2.67}, "neighbours": {"Na1": "6 O at 2.23 to 2.38 Å [NaO₆ octahedron, angles 85 to 95°]", "Na2": "5 O (1 at 2.22, 2 at 2.33 and 2 at 2.56 Å)", "Ba": "10 O at 2.67 to 3.15 Å", "Mo1": "6 O at 1.88 to 1.96 Å [MoO₆ octahedron]", "Mo2": "5 O (1 at 1.79, 2 at 1.85 and 2 at 1.90 Å) [MoO₅ trigonal bipyramid]", "O1, O2, O4 and O6": "1 Mo at 1.88 to 1.96 Å, 1 Na at 2.23 to 2.33 Å and 4 Ba at 2.78 to 2.95 Å", "O3 and O5": "1 Mo at 1.79 to 1.90 Å, 1 Na at 2.22 to 2.38 Å and 4 Ba at 2.83 to 3.15 Å", "O7": "1 Mo at 1.85 Å, 1 Na at 2.56 Å and 2 Ba at 2.67 Å"}, "shortest_distances_of_other_pairs_Å": {"Ba–Mo": 3.49, "Na–Ba": 3.49, "Ba–Ba": 3.79}, "lowest_mixture_of_other_formulas": [{"formula": "Ba2MoO5", "space_group": "Pna2_1", "share_of_atoms": 0.632, "formation_energy_eV_per_atom": -2.823, "structure_is_by_analogy": true}, {"formula": "Na4MoO5", "space_group": "P-1", "share_of_atoms": 0.263, "formation_energy_eV_per_atom": -2.061}, {"formula": "BaO", "space_group": "Fm-3m", "share_of_atoms": 0.105, "formation_energy_eV_per_atom": -2.759, "structure_is_from": "the Materials Project"}], "energy_above_that_mixture_meV_per_atom": -51}, "notes_on_the_results": {"notes": ["Through its 6 O, Na1 shares faces with 8 Ba, and corners with 6 Mo. Through its 5 O, Na2 shares faces with 4 Ba, and corners with 4 Ba and 5 Mo. Through its 10 O, Ba shares faces with 3 Na, 5 Ba and 2 Mo, edges with 1 Ba and 2 Mo, and corners with 1 Na and 9 Ba. Through its 6 O, Mo1 shares faces with 8 Ba, and corners with 6 Na. Through its 5 O, Mo2 shares edges with 8 Ba, and corners with 5 Na.", "The relaxed crystal is itself among the listed phases, one built by analogy with a form of Na₂Ba₄W₂O₁₁.", "No moments survive from a start with parallel spins.", "The band gap is indirect, from Γ to the zone-boundary point k = (0, 0, 1). The least direct gap lies at the zone-boundary point k = (0, 0, 1). Here k is in the reciprocal axes of the conventional cell."]}, "run_times": {"relaxation_and_ground_state": ["The learned potential PET-MAD, first guess at the structure, which DFT may not use (19 atoms): 19 s on 4 vCPUs (AMD EPYC).", "r²SCAN single point, 2 runs (19 atoms): 32 s (32 k-points, spin-polarised) and 35 s (150 k-points) on 4 vCPUs.", "r²SCAN relaxation (19 atoms, 32 k-points, 6 steps): 25 s on 4 vCPUs (AMD EPYC).", "r²SCAN single point with band energies (19 atoms, 32 k-points, bands at 59 k-points): 15 s on 16 vCPUs (Intel Xeon).", "r²SCAN single point with band energies (19 atoms, 32 k-points, bands at 15 k-points): 17 s on 4 vCPUs (AMD EPYC).", "Together these used 13 vCPU-minutes."]}}